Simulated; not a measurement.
{"material": "amorphous SiO₂/largely crystalline HfO₂ with an oxide layer of 50% Tc and 50% Y, at 3.6×10¹⁴ cations/cm²", "family": "thinner and thicker dipole layers between amorphous silica and largely crystalline hafnia", "design": {"dopant": "Tc", "codopant": "Y", "share": 50, "cations": 4}, "added_cations_1e14_per_cm2": {"Tc": 1.81, "Y": 1.81}, "method": "Learned potentials made this structure. NEP89 quenched the two films, and PET-MAD relaxed them, and then, with every mass set to 25 u, melted the middle of the stack at 5000 K, held it at 3200 K for 4.5 ps, cooled it to 1400 K in 9 ps and then to 100 K, and relaxed it. r²SCAN at 500 eV (PAW, Γ point, dipole correction) then relaxed it for up to 12 steps, towards 0.12 eV/Å. Atoms tagged 0 stayed where the potentials put them, and those tagged 2 moved as one body. The undoped stacks' and crystalline oxides' values were calculated beforehand in the DFT code, with the same PAW files. A threshold shift is the vacuum step of a blank, which is the same stack with a layer of HfO₂, less this stack's. In trials with Tc alone, at eight cations a cell, no chain of bonds joined the silica to the hafnia in 8 of 11 cells. The shift of such a cell is that of two separate faces with the oxide between them, and not of a bonded gate stack. The blank's layer has as many cations as this one. What HSE06 adds to the blank is taken from a blank with eight. No cell was tested for whether bonds still join the silica to the hafnia.", "check_against_measurements": "At this dose the method failed its check. With La, Al and Y, mean shifts from the blank were 0.165 V off, where predicting no shift gives 0.166, though the three came out in the measured order. From the stack with no layer, which wasn't the check's zero, they were 0.05 V off. The measured values were interpolated or scaled from other doses, and the other elements and quantities are unchecked at this one. No measured shift was compared for Tc. Measured with Y alone, in other stacks: −0.14 V for 0.1 nm of its oxide, and −0.22 V for 0.7 nm (Zheng et al., IEEE Transactions on Electron Devices, 2022).", "limits": "There is no silicon channel, gate metal or fixed charge, and the layer was put at the interface by hand. The potentials have no explicit long-range electrostatics. PET-MAD's energies favour large dipoles more than r²SCAN's do, so it probably exaggerates differences between layers. The slab's free faces can set its gap. The melt's height is fixed by an assumed volume for each oxide, which the added thickness mostly repeats.", "note": "This is one small glass. Its step scatters from glass to glass by 0.6 to 1.2 V, depending on the layer, so only the mean of many is a prediction. A state's shares are as the DFT code divides it among the atoms, and another division would give other shares.", "zero_of_the_shifts": "The blank only adds HfO₂ to HfO₂, which should shift nothing, yet its vacuum step lies 0.21 ± 0.05 V from that of the stack with no layer, for an unknown cause. So the zero of these shifts is unsure by about that much, and those from the blank were mostly more negative than the measured ones.", "threshold_shift_of_all_cells_V": {"mean": -0.266, "standard_error": 0.083, "cells": 114, "mean_from_the_stack_with_no_layer": -0.044}, "r2SCAN": {"vacuum_step_hafnia_less_silica_eV": -1.434, "slab_gap_eV": 0.557, "highest_filled_state_shares": {"Si": 0.03, "O": 0.95, "Hf": 0.0, "Y": 0.02, "Tc": 0.0}, "lowest_empty_state_shares": {"Si": 0.0, "O": 0.45, "Hf": 0.02, "Y": 0.01, "Tc": 0.51}, "threshold_shift_V": 0.078, "largest_force_left_eV_per_angstrom": 0.084, "dopants": {"Tc": {"effective_coordination_number": 4.33, "oxygen_bond_angstrom": 1.767, "share_of_its_oxygens_on_Si": 0.0, "share_of_its_oxygens_on_Hf": 0.6}, "Y": {"effective_coordination_number": 4.94, "oxygen_bond_angstrom": 2.248, "share_of_its_oxygens_on_Si": 0.7, "share_of_its_oxygens_on_Hf": 0.3}}, "Si_O_Si_bridges": 42, "oxygens_on_one_Si": 12, "O_O_bonds": 0}, "structure_from_the_learned_potentials": {"cell_angstrom": [10.5, 10.5, 29.0], "elements": "Si Si O O O O Si Si O Si Si Si O O Si O O O O O Si Si Si O Si Si O O Si Si O Si O O O O O Si Si O O O O O O O O O O O Si O Si O O O Si O O O Si O O O O O O O O Si Si O O O O O O O O Hf Hf O Hf Hf O O Hf O O Hf Hf O O O Hf O O O O O O O Hf O O Hf Hf Hf Hf O O Hf Hf O O O Hf Hf O O O O O O Hf O O Hf Hf O O O O Hf O O Hf O O O Hf O Hf O O Y O O O O O Tc O Y Tc O O O", "tags": "01010001011101111101010101100000111011110001101110110101101000011001101012222211222222211221121212121111111222211221222111212212121221111122111111111111111111", "positions_angstrom": [[0.085, 1.847, 6.438], [1.569, 8.812, 9.527], [5.733, 1.923, 9.101], [1.514, 5.017, 10.877], [9.48, 2.924, 5.807], [9.494, 8.159, 6.378], [8.336, 3.964, 6.434], [0.37, 9.314, 12.223], [6.788, 7.422, 6.148], [2.878, 4.165, 11.158], [6.97, 2.032, 10.219], [0.278, 8.536, 18.4], [6.843, 3.628, 5.859], [3.118, 7.696, 12.193], [4.297, 6.931, 11.368], [3.974, 5.358, 11.155], [7.357, 6.116, 10.756], [6.601, 9.407, 12.497], [8.656, 5.58, 6.329], [8.036, 7.329, 13.0], [0.212, 9.227, 6.729], [10.423, 4.948, 10.744], [4.4, 2.756, 8.706], [8.759, 2.577, 13.072], [8.275, 7.118, 6.81], [8.441, 7.009, 9.944], [2.533, 9.988, 10.058], [4.267, 8.167, 5.367], [3.259, 9.254, 6.117], [3.869, 7.798, 8.485], [1.657, 8.867, 6.006], [5.261, 3.991, 6.12], [0.84, 0.363, 15.398], [9.278, 9.674, 12.602], [0.566, 8.58, 10.812], [4.216, 2.88, 5.495], [0.805, 8.207, 13.333], [6.104, 0.419, 12.854], [6.993, 6.237, 12.351], [3.46, 3.147, 9.953], [1.594, 2.156, 5.889], [10.28, 0.24, 6.242], [2.362, 7.375, 8.913], [4.652, 7.697, 9.954], [0.954, 0.291, 12.517], [8.092, 7.309, 8.43], [8.351, 1.556, 9.494], [2.67, 3.081, 12.292], [7.417, 3.459, 10.878], [3.715, 9.208, 7.687], [8.233, 3.83, 12.272], [8.321, 8.47, 10.632], [5.203, 6.975, 6.046], [7.163, 4.802, 13.065], [8.313, 3.641, 8.014], [2.881, 9.253, 14.396], [8.002, 8.741, 12.186], [0.012, 2.103, 8.04], [9.872, 6.244, 9.94], [4.516, 6.73, 7.486], [3.172, 1.799, 6.166], [5.078, 5.465, 5.42], [3.427, 1.845, 7.777], [9.534, 4.823, 12.084], [10.128, 3.558, 9.993], [3.462, 0.288, 5.61], [4.916, 3.97, 7.732], [8.75, 9.633, 15.336], [6.545, 1.173, 11.484], [9.313, 2.744, 8.908], [2.389, 7.917, 13.625], [0.502, 9.185, 8.348], [7.021, 0.799, 14.175], [4.255, 4.248, 21.821], [1.778, 2.493, 23.578], [4.587, 5.998, 23.632], [9.837, 2.491, 23.633], [1.778, 5.995, 23.579], [3.75, 3.558, 18.051], [1.75, 6.934, 16.499], [3.144, 9.495, 22.105], [7.027, 9.496, 23.577], [5.732, 7.744, 23.207], [0.481, 4.24, 23.208], [4.255, 0.746, 21.821], [1.727, 7.746, 21.62], [0.48, 7.742, 23.207], [5.0, 0.859, 16.349], [8.544, 4.639, 17.258], [0.483, 0.741, 23.208], [8.395, 9.494, 22.105], [6.653, 3.832, 18.296], [1.863, 5.076, 17.235], [9.507, 0.742, 21.82], [6.888, 10.293, 15.985], [6.977, 7.741, 21.62], [3.206, 5.873, 19.899], [1.778, 9.493, 23.578], [0.302, 9.976, 19.098], [7.029, 5.997, 23.58], [0.46, 8.607, 16.724], [3.021, 9.608, 19.938], [8.482, 4.252, 19.325], [4.531, 0.555, 12.975], [2.652, 2.441, 20.045], [0.008, 4.36, 16.835], [5.235, 2.413, 17.653], [3.144, 5.997, 22.106], [5.73, 0.744, 23.208], [4.586, 9.494, 23.632], [7.025, 2.493, 23.577], [3.867, 9.672, 16.008], [8.985, 7.905, 16.281], [9.838, 5.992, 23.63], [1.727, 4.244, 21.622], [5.415, 8.248, 19.266], [8.394, 2.491, 22.106], [8.395, 5.992, 22.105], [4.584, 2.498, 23.633], [8.04, 9.575, 19.967], [7.572, 6.306, 15.741], [0.057, 2.729, 15.651], [9.505, 4.24, 21.821], [8.405, 2.375, 19.985], [3.144, 2.496, 22.105], [6.977, 0.744, 21.621], [7.356, 1.097, 17.496], [5.73, 4.246, 23.209], [2.254, 4.219, 19.186], [6.975, 4.246, 21.622], [8.04, 6.053, 19.944], [1.727, 0.746, 21.62], [9.506, 7.743, 21.818], [7.319, 7.878, 19.278], [5.529, 6.882, 12.419], [10.472, 4.382, 18.91], [7.23, 0.849, 19.473], [9.362, 7.736, 18.372], [4.256, 7.746, 21.819], [9.837, 9.492, 23.632], [1.886, 0.677, 19.422], [3.414, 8.064, 17.199], [3.52, 7.788, 19.252], [5.366, 1.392, 19.295], [5.796, 6.196, 17.656], [9.544, 0.958, 14.053], [10.339, 6.205, 16.01], [2.486, 6.708, 14.687], [7.375, 8.619, 17.306], [1.459, 7.483, 18.701], [2.807, 2.393, 15.504], [1.562, 1.635, 16.304], [2.567, 0.404, 17.416], [2.887, 0.987, 11.675], [6.735, 5.129, 16.746], [1.065, 2.302, 17.971], [5.547, 8.977, 15.434], [5.8, 4.047, 15.833]]}, "structure_after_r2SCAN": {"cell_angstrom": [10.5, 10.5, 29.0], "elements": "Si Si O O O O Si Si O Si Si Si O O Si O O O O O Si Si Si O Si Si O O Si Si O Si O O O O O Si Si O O O O O O O O O O O Si O Si O O O Si O O O Si O O O O O O O O Si Si O O O O O O O O Hf Hf O Hf Hf O O Hf O O Hf Hf O O O Hf O O O O O O O Hf O O Hf Hf Hf Hf O O Hf Hf O O O Hf Hf O O O O O O Hf O O Hf Hf O O O O Hf O O Hf O O O Hf O Hf O O Y O O O O O Tc O Y Tc O O O", "tags": "01010001011101111101010101100000111011110001101110110101101000011001101012222211222222211221121212121111111222211221222111212212121221111122111111111111111111", "positions_angstrom": [[0.085, 1.847, 6.438], [1.548, 8.78, 9.525], [5.733, 1.923, 9.101], [1.473, 4.982, 10.932], [9.48, 2.924, 5.807], [9.494, 8.159, 6.378], [8.336, 3.964, 6.434], [0.318, 9.229, 12.203], [6.788, 7.422, 6.148], [2.846, 4.122, 11.146], [6.974, 1.959, 10.204], [0.226, 8.221, 18.335], [6.843, 3.628, 5.859], [3.065, 7.61, 12.138], [4.271, 6.872, 11.332], [3.949, 5.305, 11.118], [7.304, 6.023, 10.744], [6.537, 9.282, 12.513], [8.656, 5.58, 6.329], [7.98, 7.211, 13.017], [0.212, 9.227, 6.729], [10.384, 4.899, 10.793], [4.4, 2.756, 8.706], [8.695, 2.501, 13.11], [8.275, 7.118, 6.81], [8.387, 6.931, 9.936], [2.501, 9.944, 10.101], [4.267, 8.167, 5.367], [3.259, 9.254, 6.117], [3.869, 7.798, 8.485], [1.657, 8.867, 6.006], [5.261, 3.991, 6.12], [0.702, 0.003, 15.359], [9.226, 9.552, 12.597], [0.523, 8.515, 10.79], [4.216, 2.88, 5.495], [0.769, 8.118, 13.307], [6.107, 0.323, 12.81], [6.928, 6.137, 12.337], [3.436, 3.133, 9.937], [1.594, 2.156, 5.889], [10.28, 0.24, 6.242], [2.362, 7.375, 8.913], [4.652, 7.671, 9.952], [0.879, 0.21, 12.535], [8.092, 7.309, 8.43], [8.36, 1.536, 9.467], [2.641, 3.032, 12.28], [7.376, 3.374, 10.912], [3.715, 9.208, 7.687], [8.185, 3.753, 12.297], [8.25, 8.372, 10.654], [5.203, 6.975, 6.046], [7.093, 4.713, 13.07], [8.313, 3.641, 8.014], [2.894, 9.157, 14.317], [7.942, 8.626, 12.203], [0.012, 2.103, 8.04], [9.82, 6.175, 9.975], [4.516, 6.73, 7.486], [3.172, 1.799, 6.166], [5.078, 5.465, 5.42], [3.427, 1.845, 7.777], [9.485, 4.752, 12.13], [10.103, 3.51, 10.042], [3.462, 0.288, 5.61], [4.916, 3.97, 7.732], [8.721, 9.343, 15.267], [6.644, 1.014, 11.445], [9.313, 2.744, 8.908], [2.352, 7.824, 13.567], [0.502, 9.185, 8.348], [7.023, 0.629, 14.171], [4.18, 3.932, 21.761], [1.703, 2.177, 23.519], [4.512, 5.682, 23.573], [9.762, 2.175, 23.573], [1.703, 5.68, 23.52], [3.753, 3.222, 17.982], [1.736, 6.64, 16.446], [3.069, 9.179, 22.046], [6.952, 9.181, 23.517], [5.657, 7.428, 23.147], [0.406, 3.924, 23.148], [4.18, 0.43, 21.762], [1.652, 7.43, 21.56], [0.405, 7.426, 23.147], [4.969, 0.495, 16.363], [8.595, 4.232, 17.25], [0.408, 0.425, 23.149], [8.32, 9.178, 22.046], [6.68, 3.53, 18.299], [1.896, 4.78, 17.168], [9.432, 0.427, 21.761], [6.892, 10.0, 15.924], [6.902, 7.426, 21.56], [3.191, 5.571, 19.841], [1.703, 9.177, 23.519], [0.239, 9.674, 19.015], [6.954, 5.681, 23.52], [0.426, 8.302, 16.66], [2.963, 9.325, 19.875], [8.558, 3.932, 19.323], [4.548, 0.542, 12.926], [2.592, 2.122, 19.97], [0.054, 4.041, 16.792], [5.257, 2.108, 17.58], [3.068, 5.682, 22.046], [5.655, 0.428, 23.148], [4.511, 9.178, 23.573], [6.95, 2.177, 23.518], [3.907, 9.316, 15.955], [8.959, 7.602, 16.18], [9.763, 5.676, 23.571], [1.652, 3.929, 21.563], [5.372, 7.992, 19.178], [8.319, 2.175, 22.047], [8.319, 5.676, 22.046], [4.509, 2.182, 23.574], [7.978, 9.236, 19.893], [7.614, 5.91, 15.739], [0.09, 2.434, 15.553], [9.43, 3.924, 21.762], [8.388, 2.048, 19.928], [3.069, 2.181, 22.046], [6.902, 0.428, 21.562], [7.341, 0.813, 17.443], [5.654, 3.93, 23.149], [2.266, 3.92, 19.124], [6.899, 3.93, 21.563], [8.028, 5.727, 19.886], [1.652, 0.431, 21.561], [9.43, 7.427, 21.759], [7.264, 7.533, 19.201], [5.477, 6.801, 12.415], [10.54, 4.09, 18.879], [7.199, 0.526, 19.427], [9.316, 7.417, 18.285], [4.181, 7.43, 21.759], [9.762, 9.176, 23.572], [1.813, 0.364, 19.409], [3.402, 7.747, 17.163], [3.487, 7.493, 19.223], [5.353, 1.11, 19.232], [5.926, 5.915, 17.707], [9.462, 0.83, 14.007], [10.349, 5.871, 15.97], [2.464, 6.612, 14.63], [7.352, 8.301, 17.207], [1.427, 7.196, 18.642], [2.763, 1.857, 15.313], [1.504, 1.228, 16.221], [2.474, 0.083, 17.341], [2.834, 0.935, 11.706], [6.782, 4.774, 16.788], [1.02, 2.025, 17.833], [5.564, 8.672, 15.322], [5.791, 3.74, 15.862]]}, "run_times": ["melt and quench of 2 cells with the learned potential PET-MAD, 64 runs (158 atoms): 2,080 to 5,128 s each on 4 vCPUs (AMD EPYC, Intel Xeon).", "r²SCAN relaxation, 128 runs (158 atoms): 125 to 677 s each on 16 vCPUs (AMD EPYC, Intel Xeon).", "HSE06 single point, 3 runs (158 atoms): 720 to 1,061 s each on 16 vCPUs (AMD EPYC)."]}